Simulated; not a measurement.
{"formula": "Ba2SeICl", "space_group": "P3m1", "property": "relaxed structure and formation energy", "method": {"name": "r²SCAN+rVV10", "program": "dft"}, "notes": ["A learned potential took the relaxation's first steps, and DFT finished it. No distortion of lower symmetry was looked for, except any that an order of spins or orbitals brings, so the crystal may be unstable against one.", "The values with spin–orbit coupling rest on a further run, with no atom moved. All the others leave it out.", "The hull is built from a list of measured and predicted phases of these elements, in the same method. Most of those were relaxed by a learned potential and then loosely by DFT, which in a few left the potential's cell as it was.", "A label such as Ba1 counts that element's sites, in the structure's order.", "The formation energy is relative to bcc Ba, trigonal Se, solid I₂ and Cl₂ molecules.", "Our list of phases has no other structure of this formula, so none was compared.", "The gap in r²SCAN+rVV10 is typically 20 to 30% too narrow, by our tests."], "values": {"formation_energy_eV_per_atom": -2.401, "energy_above_hull_meV_per_atom": 127, "cohesive_energy_eV_per_atom": 4.38, "band_gap_eV": 3.44, "gap_is_direct": false, "least_direct_gap_eV": 3.48, "density_g_per_cm3": 4.38, "volume_Å3_per_atom": 39.08, "magnetic_order": "none", "formation_energy_with_spin_orbit_eV_per_atom": -2.396, "band_gap_with_spin_orbit_eV": 3.38, "least_direct_gap_with_spin_orbit_eV": 3.43, "dimensions_of_bonding": 3, "is_polar": true, "nearest_neighbours_Å": {"Ba–Se": 3.07, "Ba–Cl": 3.1, "Ba–I": 3.65}, "neighbours": {"Ba1": "1 Se at 3.07 Å, 3 Cl at 3.10 Å and 3 I at 3.65 Å", "Ba2": "3 Se at 3.13 Å, 1 Cl at 3.22 Å and 3 I at 3.83 Å", "Se": "4 Ba (1 at 3.07 and 3 at 3.13 Å)", "I": "6 Ba (3 at 3.65 and 3 at 3.83 Å)", "Cl": "4 Ba (3 at 3.10 and 1 at 3.22 Å)"}, "lowest_mixture_of_other_formulas": [{"formula": "BaICl", "space_group": "Pnma", "share_of_atoms": 0.6, "formation_energy_eV_per_atom": -2.617, "structure_is_by_analogy": true}, {"formula": "BaSe", "space_group": "Fm-3m", "share_of_atoms": 0.4, "formation_energy_eV_per_atom": -2.395, "structure_is_from": "the Materials Project"}], "energy_above_that_mixture_meV_per_atom": 127}, "structure": {"cell": {"a": 5.272, "c": 8.117}, "sites": [["Ba", "1a", 0, 0, 0], ["Ba", "1b", "1/3", "2/3", 0.4661], ["Se", "1a", 0, 0, 0.3782], ["I", "1c", "2/3", "1/3", 0.7517], ["Cl", "1b", "1/3", "2/3", 0.069]], "relaxed_in": "r²SCAN+rVV10", "before_relaxation": {"source": "a calculated one from the Alexandria database", "space_group": "P3m1", "cell": {"a": 5.325, "c": 8.487}, "sites": [["Ba", "1a", 0, 0, 0], ["Ba", "1b", "1/3", "2/3", 0.4533], ["Se", "1a", 0, 0, 0.3676], ["I", "1c", "2/3", "1/3", 0.7511], ["Cl", "1b", "1/3", "2/3", 0.0675]]}}, "notes_on_the_results": {"notes": ["Through its 1 Se, 3 I and 3 Cl, Ba1 shares edges with 12 Ba, and corners with 3 Ba. Through its 3 Se, 3 I and 1 Cl, Ba2 shares edges with 12 Ba, and corners with 3 Ba.", "No moments survive from a start with parallel spins.", "The band gap is indirect, from a point near k = (0.38, 0.12, 0.2) to Γ. The least direct gap lies at Γ. Here k is in the reciprocal axes of the conventional cell."], "on_the_method": {"known_error": "On compounds with a large volume per atom in our tests, it missed measured formation enthalpies by 0.06 eV per atom and volumes by 1.7% on average. Its competing phases and elements may have used any of our builds. Put on one zero, their energies agreed within 0.13 meV per atom in nine of ten, but about one magnetic run in fifty ended in another state."}}, "run_times": {"relaxation_and_ground_state": ["The learned potential PET-MAD, first guess at the structure, which DFT may not use (5 atoms): 13 s on 4 vCPUs (AMD EPYC).", "r²SCAN+rVV10 single point, 2 runs (5 atoms): 6 s (36 k-points) and 13 s (75 k-points, spin-polarised) on 4 vCPUs (Intel Xeon).", "r²SCAN+rVV10 relaxation (5 atoms, 75 k-points, 7 steps): 16 s on 4 vCPUs (Intel Xeon).", "r²SCAN+rVV10 relaxation (5 atoms, 240 k-points, 2 steps): 7 s on 16 vCPUs (Intel Xeon).", "r²SCAN+rVV10 single point with band energies, 2 runs (5 atoms, 75 k-points): 8 s (bands at 25 k-points) and 15 s (bands at 63 k-points) on 4 vCPUs (Intel Xeon).", "r²SCAN+rVV10+SOC single point with band energies (5 atoms, 36 k-points, bands at 8 k-points): 10 s on 4 vCPUs (Intel Xeon).", "Together these used 7.3 vCPU-minutes."]}}